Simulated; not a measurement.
{"formula": "RuSbAs", "space_group": "Pmn2_1", "property": "piezoelectric response", "method": {"name": "r²SCAN, from the Berry phases and stresses of strained cells, the Born charges and the vibrations at Γ, at 0 K", "program": "dft", "known_error": "In our tests of r²SCAN on three crystals like wurtzite, d₃₃ was 2 to 20% from the measured one, and a soft crystal's coefficients, or those whose electrons' and atoms' parts largely cancel, can be much further off."}, "notes": ["The coefficients are the independent ones of one domain, in Voigt's notation, with x along a and y in the plane of a and b. e is for a held strain, and d for a free crystal. Both change sign in the inverted crystal.", "The values leave out spin–orbit coupling."], "caution": "The crystal's structure or ground state is in some doubt; see the notes after the results.", "values": {"largest_longitudinal_e_C_per_m2": 0.14, "largest_longitudinal_d_pC_per_N": 0.8, "largest_shear_d_pC_per_N": 2.2, "size_of_hydrostatic_d_pC_per_N": 0.6, "largest_longitudinal_g_mV_m_per_N": 2.6, "largest_thickness_coupling_k2_percent": 0.0, "largest_shear_thickness_coupling_k2_percent": 0.0, "largest_clamped_film_e31f_C_per_m2": 0.2, "largest_harvesting_figure_GPa": 0.13, "e_C_per_m2": {"e15": -0.04, "e24": -0.03, "e31": -0.18, "e32": 0.15, "e33": -0.13}, "d_pC_per_N": {"d15": -0.6, "d24": -0.2, "d31": -1.1, "d32": 1.1, "d33": -0.6}, "elastic_constants_GPa": {"C11": 233, "C12": 93.1, "C13": 37.9, "C22": 278, "C23": 94.0, "C33": 335, "C44": 133, "C55": 64.2, "C66": 117}}, "structure": {"cell": {"a": 3.117, "b": 5.703, "c": 6.463}, "sites": [["Ru", "2a", 0, 0.2298, 0], ["Sb", "2a", 0, 0.4205, 0.369], ["As", "2a", 0, 0.066, 0.6432]], "relaxed_in": "r²SCAN", "starting_structure": "a calculated one from the Open Quantum Materials Database"}, "ground_state": {"method": "r²SCAN", "program": "dft", "energy_above_hull_meV_per_atom": 23, "magnetic_order": "none"}, "notes_on_the_results": {"notes": ["The longitudinal e is largest in size along (x, y, z) = (0.58, 0.00, 0.81), at −0.14 C/m². Of that, +0.10 comes from the electrons with the atoms held, and −0.24 from the atoms' shifts, to which the vibration at 197 cm⁻¹ (55% Ru and 42% As, by kinetic energy) gives −0.17.", "A plate's most nearly longitudinal thickness vibration has a coupling k² of under 0.1%, however the plate is cut. A shear thickness vibration's k² is under 0.1% in any cut.", "In a film that its substrate holds in the plane, the transverse coefficient e₃₁,f, which is the charge on its faces for a stretch in the plane, is up to 0.20 C/m² in size, with the film's normal along (x, y, z) = (0.35, 0.00, 0.94). With that normal, e₃₁,f is +0.20 C/m² for a stretch along (x, y, z) = (0.00, 1.00, 0.00), against −0.11 for one across that. Of the +0.20, −0.04 comes from the electrons with the atoms held, and +0.24 from the atoms' shifts, to which the vibration at 195 cm⁻¹ (58% Ru and 38% Sb, by kinetic energy) gives +0.28. The harvesting figure e₃₁,f²/ε is up to 0.13 GPa, with the normal along (x, y, z) = (0.33, 0.00, 0.94), where the film's relative permittivity is 34.2.", "In size, the largest longitudinal d is 0.8 pC/N, along (x, y, z) = (0.71, 0.00, 0.70). The largest voltage coefficient g of a plate with electrodes on its faces, which is d over the free crystal's permittivity, both along its normal, is 2.6 mV m/N, along (x, y, z) = (0.70, 0.00, 0.72). The largest shear coefficient of any cut is 2.2 pC/N in size, with the field along c, and the shear in the plane normal to the field. The hydrostatic coefficient, which is the polarisation that an equal pressure on all sides gives, is 0.6 pC/N in size. For a field along the polar axis, in whichever sense gives the larger result, the least of the three principal strain coefficients is −1.1 pC/N.", "The remaining notes are on the crystal's structure and ground state.", "In r²SCAN, a gap as narrow as this crystal's is often half the real one, or less."]}, "run_times": {"this_property": ["r²SCAN DFPT Γ-point phonons, permittivity and Born charges with their ground state (6 atoms, 200 k-points, further k-points of its own for the field's response): 94 s on 16 vCPUs (Intel Xeon).", "r²SCAN single point with Berry-phase polarisation, 7 runs (6 atoms, 840 k-points): 38 to 71 s each on 4 vCPUs (Intel Xeon), summing to 6.5 min.", "Together these used 51 vCPU-minutes."]}}